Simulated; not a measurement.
{"formula": "Ti5TaC4", "space_group": "C2/m", "property": "Bader charges", "method": {"name": "r²SCAN, with Bader's analysis of the density", "program": "our DFT code", "known_error": "In our tests on over 100 crystals, our DFT code's and VASP's mean charges of an element differed by 0.01 e in the median, and by about 0.3 e at most, in perchlorates, where our DFT code's match a calculation with all the electrons."}, "notes": ["Sites are numbered by element in the order of the structure's list, and are given only where an element's atoms differ by 0.05 e or more.", "A Bader charge is not an oxidation state: in a salt it's usually smaller, and in an alloy it also counts how the atoms share the space.", "Our own script averages the atoms' charges, and gives any maximum of the density on a bond between two like atoms of a non-metal or metalloid to those atoms.", "Electrons between the atoms, as in an electride, count as an atom's unless the density has a maximum there.", "The values leave out spin–orbit coupling."], "caution": "The crystal's structure or ground state is in some doubt; see the notes after the results.", "structure": {"cell": {"a": 13.271, "b": 3.101, "c": 6.17, "beta": 105.03}, "sites": [["Ti", "2a", 0, 0, 0], ["Ti", "4i", 0.3318, 0, 0.1785], ["Ti", "4i", 0.335, 0, 0.648], ["Ta", "2c", 0, 0, 0.5], ["C", "4i", 0.1715, 0, 0.5933], ["C", "4i", 0.496, 0, 0.2411]], "relaxed_in": "r²SCAN", "starting_structure": "a calculated one from the Alexandria database"}, "values": {"mean_charges_e": {"Ti": 1.27, "Ta": 1.95, "C": -2.08}, "charges_of_unlike_sites_e": {"Ti1": 1.32, "Ti2": 1.12, "Ti3": 1.4}, "mean_basin_volumes_Å3": {"Ti": 11.9, "Ta": 10.7, "C": 13.1}}, "ground_state": {"method": "r²SCAN", "program": "our DFT code", "energy_above_hull_meV_per_atom": 67, "magnetic_order": "antiferromagnetic"}, "notes_on_the_results": {"notes": ["The remaining notes are on the crystal's structure and ground state.", "Only some starts reach its moments, and DFT often gives such a metal moments that the real one lacks, so this one's may not be real."]}, "run_times": {"this_property": ["Our DFT code, r²SCAN single point with Bader charges (20 atoms, 432 k-points, spin-polarised): 74 s on 16 vCPUs (AMD EPYC)."]}}